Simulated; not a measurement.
{"material": "Pm-3m HoMg(110) on Im-3m W(110)", "family": "joints between two conductors", "design": {"substrate": "W", "film": "HoMg", "fit": 1}, "method": "One abrupt interface between two stoichiometric slabs in vacuum, at 0 K, with the film strained to the substrate. Indices are on the axes of each space group's standard setting. Each crystal was relaxed beforehand in r²SCAN+rVV10 in VASP. The learned potential PET-MAD ranked its faces and endings, and with D3 chose the arrangement, and but for magnetic metals and some other magnets set the film's thinning and inner displacements and each slab's far face, which DFT holds as they are. r²SCAN+rVV10 in our DFT code (PAW, 480 eV, dipole correction) relaxed up to 6 Å on each side of the interface, and the same atoms of each slab alone, for up to three pairs of endings. The values are those of the pair with the highest work of separation less the cost of its two cuts, which is the potential's less what the bare slabs gain in DFT.", "check_against_measurements": {"summary": "The works were compared with published values for 30 pairs. The 6 pairs of solid elements, whose values rest on estimated surface energies, were 0.27 J/m² off (root mean square), but the 24 of a metal on a carbide, nitride or boride, mostly measured as liquid drops and then raised by 28% (the median by which the solid metals' calculated surface energies exceed their liquids' measured surface tensions), were 1.3 J/m² too high on average, and their differences hardly beat predicting none (1.15 against 1.26 J/m²). The work functions of 41 faces, nearly all of elements, were 0.31 eV off, and 0.11 eV too low on average. Works between other compounds, and the distance, are unchecked. About a fifth of the library was added after this comparison: most of its magnets, ordered alloys and semimetals, every crystal of over 24 atoms, and those with Pr, Nd or a noble gas.", "properties": {"work of separation": {"bar": "missed, with an error in a change of 1.18 J/m², against a bar of 0.45 and 1.44 for predicting no change", "least_change_taken_as_resolved": "1.45 J/m²"}, "contact potential": {"bar": "missed, with an error in a change of 0.41 eV, against a bar of 0.30 and 0.82 for predicting no change", "least_change_taken_as_resolved": "0.45 eV"}}}, "warnings": ["The 4f electrons of Ho are held in the core, as for a trivalent atom, by pslibrary's PAW files with an added f projector that was set by agreement with VASP.", "Nothing tests how far the two crystals would react in time, or whether this interface could be grown. Other faces, endings or oxygen contents can give very different values."], "caution": "Some of these results are doubtful; see the notes after them.", "substrate": {"formula": "W", "space_group": "Im-3m", "lattice_lengths_A": [3.159, 3.159, 3.159], "face": "(110)", "cells_in_the_ending": 1, "outer_planes_before_relaxing": "W, W at 2.2 Å", "bare_work_function_eV": 4.99}, "film": {"formula": "HoMg", "space_group": "Pm-3m", "lattice_lengths_A": [3.764, 3.764, 3.764], "face": "(110)", "cells_in_the_ending": 1, "outer_planes_before_relaxing": "HoMg, HoMg at 2.7 Å", "on_the_relaxed_bare_face": "each element's outermost atom lies at a depth of 0.0 Å for Mg and 0.3 Å for Ho", "note": "The lattice lengths are the unstrained crystal's, and the bare levels the strained film's.", "bare_work_function_eV": 3.67}, "fit": "2 cells of HoMg(110) on 6 of W(110), with [1-10] along [1-1-1], in 42.3 Å² and 56 atoms; the film is strained by +2.8% and +2.8% in the plane and −1.1% along its normal", "values": {"work_of_separation_J_per_m2": 3.24, "shortest_distance_across_A": 2.76, "contact_potential_eV": -1.32}, "standard_errors": {}, "definitions": {"work_of_separation_J_per_m2": "The energy to part the interface into two relaxed slabs, with the film still strained.", "shortest_distance_across_A": "The shortest distance between an atom of the substrate and one of the film.", "contact_potential_eV": "The film's work function less the substrate's, on the bare faces that join."}, "search": ["the learned potential PET-MAD, with D3's dispersion, relaxed 32 placings, and has a work of separation of 3.36 J/m² for this one", "HoMg ends, before relaxing and in one cell of its face, in HoMg, HoMg at 2.7 Å", "the potential has no spin, and was given Y in place of Ho"], "other_endings": [], "bonding": "shortest distance across 2.76 Å (Ho–W, the film's atom first); contacts within 1.17 times their covalent radii and 0.7 Å of both atoms' shortest: Ho–W 11.8 per nm² at 2.76–3.35 Å, Mg–W 14.2 per nm² at 2.87–3.28 Å", "structure": {"cell_A": [[-5.471, 0.0, 0.0], [0.0, -7.738, 0.0], [0.0, 0.0, 38.4]], "symbols": "W W W W W W W W W W W W W W W W W W W W W W W W W W W W W W W W W W W W Ho Mg Ho Mg Ho Mg Ho Mg Ho Mg Ho Mg Ho Mg Ho Mg Ho Mg Ho Mg", "substrate_atoms": 36, "positions_from_the_learned_potential_A": [[-2.73, -3.87, 7.02], [-3.65, -5.16, 9.17], [-2.74, -3.87, 11.4], [-3.65, -5.16, 13.64], [-2.74, -3.87, 15.86], [-3.67, -5.18, 18.11], [-3.65, -1.29, 7.02], [-4.56, -2.58, 9.17], [-3.65, -1.29, 11.4], [-4.56, -2.58, 13.64], [-3.66, -1.29, 15.86], [-4.52, -2.61, 18.11], [-5.47, -3.87, 7.02], [-0.91, -5.16, 9.17], [-5.47, -3.87, 11.4], [-0.91, -5.16, 13.64], [-5.47, -3.87, 15.87], [-0.96, -5.15, 18.11], [-0.91, -1.29, 7.02], [-1.82, -2.58, 9.17], [-0.91, -1.29, 11.4], [-1.82, -2.58, 13.64], [-0.89, -1.3, 15.88], [-1.78, -2.53, 18.09], [-1.82, -6.45, 7.02], [-2.73, -7.74, 9.17], [-1.82, -6.45, 11.4], [-2.74, -7.74, 13.64], [-1.82, -6.44, 15.86], [-2.75, -0.01, 17.95], [-4.56, -6.45, 7.02], [-5.47, -7.74, 9.17], [-4.56, -6.45, 11.4], [-5.47, -7.74, 13.64], [-4.58, -6.43, 15.87], [-0.0, -7.71, 18.18], [-2.62, -7.62, 31.22], [-5.35, -1.81, 31.38], [-5.36, -7.62, 28.73], [-2.61, -1.81, 28.66], [-2.62, -7.62, 26.04], [-5.36, -1.81, 26.04], [-5.36, -7.61, 23.42], [-2.61, -1.8, 23.37], [-2.59, -7.57, 20.68], [-5.44, -1.7, 20.65], [-2.62, -3.75, 31.22], [-5.35, -5.68, 31.38], [-5.36, -3.75, 28.73], [-2.61, -5.68, 28.66], [-2.62, -3.75, 26.04], [-5.36, -5.68, 26.04], [-5.36, -3.75, 23.39], [-2.63, -5.69, 23.39], [-2.62, -3.78, 20.65], [-5.26, -5.8, 20.62]], "relaxed_positions_A": [[-2.73, -3.87, 7.02], [-3.65, -5.16, 9.17], [-2.74, -3.87, 11.4], [-3.65, -5.16, 13.64], [-2.74, -3.87, 15.87], [-3.67, -5.19, 18.1], [-3.65, -1.29, 7.02], [-4.56, -2.58, 9.17], [-3.65, -1.29, 11.4], [-4.56, -2.58, 13.63], [-3.66, -1.3, 15.87], [-4.52, -2.61, 18.09], [-5.47, -3.87, 7.02], [-0.91, -5.16, 9.17], [-5.47, -3.87, 11.4], [-0.91, -5.16, 13.64], [-5.47, -3.87, 15.87], [-0.96, -5.16, 18.09], [-0.91, -1.29, 7.02], [-1.82, -2.58, 9.17], [-0.91, -1.29, 11.4], [-1.83, -2.58, 13.64], [-0.91, -1.3, 15.88], [-1.78, -2.54, 18.08], [-1.82, -6.45, 7.02], [-2.73, -7.74, 9.17], [-1.82, -6.45, 11.4], [-2.74, -7.74, 13.63], [-1.82, -6.44, 15.87], [-2.77, -0.02, 17.97], [-4.56, -6.45, 7.02], [-5.47, -7.74, 9.17], [-4.56, -6.45, 11.4], [-5.47, -7.74, 13.63], [-4.57, -6.44, 15.88], [-0.01, -7.73, 18.16], [-2.6, -7.6, 31.14], [-5.34, -1.8, 31.3], [-5.34, -7.6, 28.65], [-2.6, -1.8, 28.58], [-2.61, -7.6, 25.96], [-5.34, -1.8, 25.96], [-5.35, -7.6, 23.34], [-2.6, -1.83, 23.3], [-2.54, -7.52, 20.7], [-5.41, -1.67, 20.65], [-2.6, -3.73, 31.14], [-5.34, -5.66, 31.3], [-5.34, -3.73, 28.65], [-2.6, -5.66, 28.58], [-2.61, -3.73, 25.96], [-5.34, -5.67, 25.96], [-5.34, -3.73, 23.34], [-2.62, -5.63, 23.34], [-2.62, -3.77, 20.6], [-5.24, -5.81, 20.61]], "largest_force_eV_per_A": 0.036}, "notes_on_the_results": {"known_limit": "Where our DFT code holds a lanthanide's 4f shell in the core, it uses pslibrary's PAW files with an added f projector. That projector was set by agreement with VASP, so a repeat in VASP isn't wholly independent. "}, "run_times": ["structure search with the learned potential PET-MAD and D3 (56 atoms): 68 s on 16 vCPUs (Intel Xeon).", "r²SCAN+rVV10 relaxation of a slab in our DFT code, 3 runs (20 to 56 atoms): 40 to 105 s each on 16 vCPUs (AMD EPYC).", "r²SCAN+rVV10 single point of a slab in our DFT code, 3 runs (20 to 56 atoms): 28 to 160 s each on 16 vCPUs (AMD EPYC, Intel Xeon)."]}